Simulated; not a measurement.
{"formula": "Zr2MnFe3", "space_group": "P6_3/mmc", "property": "relaxed structure and formation energy", "method": {"name": "r²SCAN", "program": "dft", "known_error": "On magnetic metals in our tests, it missed measured formation enthalpies by 0.08 eV per atom and volumes by 2% on average. Its competing phases and elements may have used any of our builds. Put on one zero, their energies agreed within 0.13 meV per atom in nine of ten, but about one magnetic run in fifty ended in another state."}, "notes": ["A learned potential took the relaxation's first steps, and DFT finished it. No distortion of lower symmetry was looked for, except any that an order of spins or orbitals brings, so the crystal may be unstable against one.", "The hull is built from a list of measured and predicted phases of these elements, in the same method. Most of those were relaxed by a learned potential and then loosely by DFT, which in a few left the potential's cell as it was.", "In our tests the cohesive energies of 22 transition metals missed by 0.4 eV per atom on average, and a compound carries its elements' errors in proportion.", "The states at the Fermi level are averaged over about 0.1 eV.", "The formation energy is relative to ω-Zr (lower in r²SCAN than its usual form), antiferromagnetic δ-Mn (lower in r²SCAN than its usual form) and ferromagnetic bcc Fe.", "r²SCAN puts the magnetic metals Cr, Fe and Co too low in energy beside many of their compounds, so one that has been made can seem unstable, most of all where that element is among its competing phases. In our tests, the formation energies of CoSb, Co₂P, Zr₂Co, HfCo₂, FeGe, FeSi and Cr₃Si lay about 0.1 to 0.2 eV per atom above measured ones, but those of Pt's alloys with Cr or Fe (CrPt₃, FePt, FePt₃ and Fe₃Pt) lay about as far below.", "r²SCAN can give a metal moments that are too large, or that the real one lacks, and can choose the wrong order."], "structure": {"cell": {"a": 5.009, "c": 8.428}, "sites": [["Zr", "4f", "1/3", "2/3", 0.064], ["Mn", "2a", 0, 0, 0], ["Fe", "6h", 0.8326, 0.6652, 0.25]], "relaxed_in": "r²SCAN", "before_relaxation": {"source": "a calculated one from the Alexandria database", "space_group": "P6_3/mmc", "cell": {"a": 4.974, "c": 8.159}, "sites": [["Zr", "4f", "1/3", "2/3", 0.0626], ["Mn", "2a", 0, 0, 0], ["Fe", "6h", 0.8326, 0.6652, 0.25]]}}, "values": {"formation_energy_eV_per_atom": -0.169, "energy_above_hull_meV_per_atom": 23, "cohesive_energy_eV_per_atom": 4.94, "band_gap_eV": 0.0, "states_at_fermi_level_per_eV_per_atom": 0.38, "unenhanced_sommerfeld_coefficient_mJ_per_K2_per_mol_of_atoms": 0.9, "density_g_per_cm3": 7.34, "volume_Å3_per_atom": 15.26, "magnetic_order": "ferrimagnetic", "kind_of_order_is_decided_in_this_method": true, "net_moment_μB_per_formula_unit": 7.33, "dimensions_of_bonding": 3, "is_polar": false, "nearest_neighbours_Å": {"Fe–Fe": 2.49, "Mn–Fe": 2.56, "Zr–Mn": 2.94}, "neighbours": {"Zr": "3 Mn at 2.94 Å, 9 Fe (6 at 2.95 and 3 at 3.01 Å) and 4 Zr (3 at 3.09 and 1 at 3.14 Å)", "Mn": "6 Fe at 2.56 Å and 6 Zr at 2.94 Å [icosahedron]", "Fe": "4 Fe (2 at 2.49 and 2 at 2.52 Å), 2 Mn at 2.56 Å and 6 Zr (4 at 2.95 and 2 at 3.01 Å) [icosahedron]"}, "lowest_mixture_of_other_formulas": [{"formula": "ZrFe2", "space_group": "Fd-3m", "share_of_atoms": 0.75, "formation_energy_eV_per_atom": -0.199, "structure_is_from": "the Materials Project"}, {"formula": "ZrMn2", "space_group": "P6_3/mmc", "share_of_atoms": 0.25, "formation_energy_eV_per_atom": -0.171, "structure_is_from": "the Materials Project"}], "energy_above_that_mixture_meV_per_atom": 23}, "notes_on_the_results": {"notes": ["Another structure of this formula, one from the Materials Project in space group R-3m, lies 18 meV per atom below the crystal. That structure has a formation energy of −0.187 eV per atom and 15.1 Å³ per atom, and is listed with 6 atoms in its primitive cell. On its own mesh of k-points, that structure's gap is zero in r²SCAN."]}, "run_times": {"relaxation_and_ground_state": ["The learned potential PET-OMat, first guess at the structure, which DFT may not use (12 atoms): 8 s on 4 vCPUs (AMD EPYC).", "r²SCAN single point, 2 runs (12 atoms, spin-polarised): 16 s (75 k-points) and 27 s (245 k-points, light settings) on 4 vCPUs (AMD EPYC).", "r²SCAN relaxation, 3 runs (spin-polarised, 6 steps): from 16 s (12 atoms, 320 k-points) to 34 s (24 atoms, 108 k-points) on 16 vCPUs (AMD EPYC), summing to 79 s.", "r²SCAN single point, 4 runs (12 atoms, spin-polarised, light settings): from 13 s to 24 s (both of those: 245 k-points) on 4 vCPUs (AMD EPYC), summing to 63 s.", "r²SCAN single point, 9 runs (spin-polarised): from 10 s to 26 s (both of those: 24 atoms, 120 k-points, light settings) on 16 vCPUs (AMD EPYC), summing to 2.7 min.", "r²SCAN single point with band energies (12 atoms, 600 k-points, bands at 125 k-points, spin-polarised): 15 s on 16 vCPUs (AMD EPYC).", "Together these used 76 vCPU-minutes."]}}